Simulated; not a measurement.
{"formula": "Sb3AsS6", "space_group": "Cmc2_1", "property": "band gap under pressure", "method": {"name": "r²SCAN+rVV10, from cells of slightly less and more volume with the shape and atoms relaxed, at 0 K", "program": "dft", "known_error": "In our tests of r²SCAN on nine mostly stiff crystals without moments, the gap's dE/d ln V was on average 1.0 eV from the measured one and its dE/dP 7 meV per GPa, though a soft crystal's error per GPa can be many times that."}, "notes": ["Its molecules, chains or layers are only weakly bound to one another, so the modulus, and any slope per GPa, is rough.", "The slopes leave out spin–orbit coupling, which can change them.", "The remaining notes are on the crystal's structure and ground state.", "The gap in r²SCAN+rVV10 is typically 20 to 30% too narrow, by our tests."], "caution": "Some of these results are doubtful; see the notes after them.", "values": {"gap_slope_with_pressure_meV_per_GPa": -10.6, "gap_slope_with_log_volume_eV": 0.16, "least_direct_gap_slope_with_log_volume_eV": -0.16, "hydrostatic_bulk_modulus_GPa": 14.8}, "structure": {"cell": {"a": 10.45, "b": 15.54, "c": 6.658}, "sites": [["Sb", "4a", 0, 0.1093, 0], ["Sb", "8b", 0.1907, 0.3799, 0.103], ["As", "4a", 0, 0.3273, 0.529], ["S", "4a", 0, 0.2544, 0.8337], ["S", "4a", 0, 0.4619, 0.2236], ["S", "8b", 0.1625, 0.2635, 0.3622], ["S", "8b", 0.17, 0.029, 0.8213]], "relaxed_in": "r²SCAN+rVV10", "starting_structure": "a calculated one from the Alexandria database"}, "ground_state": {"method": "r²SCAN+rVV10", "program": "dft", "energy_above_hull_meV_per_atom": 102, "band_gap_eV": 1.65, "band_gap_with_spin_orbit_eV": 1.61, "magnetic_order": "none"}, "notes_on_the_results": {"notes": ["With 2% less and more volume (steps of 0.02 in ln V), and the shape and atoms relaxed, the pressure changes by +0.32 and −0.27 GPa, which is a bulk modulus of 14.8 GPa. Each 1% of volume changes a by 0.10%, b by 0.41% and c by 0.49%.", "The r²SCAN+rVV10 gap changes by −2 meV when squeezed and by +4 meV when stretched, so dE/d ln V is 0.16 eV and dE/dP is −10.6 meV per GPa.", "The least direct gap changes by +7 meV when squeezed and by +1 meV when stretched, so its dE/d ln V is −0.16 eV and its dE/dP is 11.1 meV per GPa. The two sides differ, so that slope is rough.", "A small strain leads to a lower energy, so the structure may be unstable, and these results are for it with its symmetry kept.", "A slope of under 1 eV in the volume is within the method's error, so even its sign is unsure.", "The remaining notes are on the crystal's structure and ground state.", "The crystal's relaxation moved far from the starting structure.", "Another structure of this formula, one from the Materials Project in space group Pmc2_1, whose strongest bonds, judged by their lengths, form chains, lies 82 meV per atom below the crystal."]}, "run_times": {"this_property": ["r²SCAN+rVV10 relaxation in a fixed cell, 8 runs (20 atoms, 72 k-points): from 24 s (4 steps) to 82 s (8 steps) on 16 vCPUs (Intel Xeon), summing to 5.6 min.", "r²SCAN+rVV10 single point with band energies, 3 runs (20 atoms, 24 k-points): from 16 s (bands at 25 k-points) to 24 s (bands at 47 k-points) on 16 vCPUs (Intel Xeon), summing to 61 s.", "Together these used 1.8 vCPU-hours."]}}